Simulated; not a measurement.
{"formula": "NaCa2IO6", "space_group": "P2_1/c", "property": "band gap under pressure", "method": {"name": "r²SCAN, from cells of slightly less and more volume with the shape and atoms relaxed, at 0 K", "program": "dft", "known_error": "In our tests of r²SCAN on nine mostly stiff crystals without moments, the gap's dE/d ln V was on average 1.0 eV from the measured one and its dE/dP 7 meV per GPa, though a soft crystal's error per GPa can be many times that."}, "notes": ["The slopes leave out spin–orbit coupling, which can change them.", "The remaining notes are on the crystal's structure and ground state.", "The gap in r²SCAN is typically 20 to 30% too narrow, by our tests."], "values": {"gap_slope_with_pressure_meV_per_GPa": 66.6, "gap_slope_with_log_volume_eV": -5.85, "least_direct_gap_slope_with_log_volume_eV": -6.18, "hydrostatic_bulk_modulus_GPa": 87.8}, "structure": {"cell": {"a": 5.517, "b": 5.797, "c": 9.566, "beta": 124.07}, "sites": [["Na", "2a", 0, 0, 0], ["Ca", "4e", 0.2246, 0.0593, 0.7436], ["I", "2d", 0.5, 0, 0.5], ["O", "4e", 0.1769, 0.1749, 0.4543], ["O", "4e", 0.2636, 0.7333, 0.4276], ["O", "4e", 0.3933, 0.0565, 0.2789]], "relaxed_in": "r²SCAN", "starting_structure": "a calculated one from the Materials Project"}, "ground_state": {"method": "r²SCAN", "program": "dft", "energy_above_hull_meV_per_atom": 0, "band_gap_eV": 3.71, "band_gap_with_spin_orbit_eV": 3.72, "magnetic_order": "none"}, "notes_on_the_results": {"notes": ["With 2% less and more volume (steps of 0.02 in ln V), and the shape and atoms relaxed, the pressure changes by +1.86 and −1.65 GPa, which is a bulk modulus of 87.8 GPa. Each 1% of volume changes a by 0.30%, b by 0.28% and c by 0.40%, and the angles too.", "The r²SCAN gap changes by +119 meV when squeezed and by −115 meV when stretched, so dE/d ln V is −5.85 eV and dE/dP is 66.6 meV per GPa.", "The least direct gap changes by +126 meV when squeezed and by −122 meV when stretched, so its dE/d ln V is −6.18 eV and its dE/dP is 70.4 meV per GPa."]}, "run_times": {"this_property": ["r²SCAN relaxation in a fixed cell, 9 runs (20 atoms, 150 k-points): from 12 s (2 steps) to 27 s (4 steps) on 16 vCPUs (AMD EPYC), summing to 3.0 min.", "r²SCAN single point with band energies, 3 runs (20 atoms, 36 k-points, bands at 56 k-points): 8 to 13 s each on 16 vCPUs (AMD EPYC), summing to 29 s.", "Together these used 56 vCPU-minutes."]}}